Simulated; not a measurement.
{"formula": "VMoO5", "space_group": "P4/n", "property": "relaxed structure and ground state", "method": {"name": "r²SCAN+rVV10", "program": "dft", "in_general": "The crystal is relaxed with density functional theory in a plane-wave PAW code, using r²SCAN+rVV10, with spin. That is r²SCAN, a meta-GGA functional, with the nonlocal rVV10 term for dispersion forces. DFT starts from a learned potential's guess (PET-MAD or PET-OMat) where that lies near the starting structure, and from the starting structure too where the guess goes far. A few collinear magnetic orders are tried wherever a moment survives, and the relaxation keeps the starting symmetry unless such an order lowers it. All this is at 0 K, for perfectly ordered crystals, without zero-point energy, spin–orbit coupling or a Hubbard U."}, "caution": "Some of these results are doubtful; see the notes after them.", "structure": {"origin_choice": 2, "cell": {"a": 6.546, "c": 4.159}, "sites": [["V", "2c", 0.25, 0.25, 0.3438], ["Mo", "2a", 0.25, 0.75, 0], ["O", "2c", 0.25, 0.25, 0.729], ["O", "8g", 0.0355, 0.6964, 0.7568]], "relaxed_in": "r²SCAN+rVV10", "starting_structure": "a measured one from the Crystallography Open Database", "before_relaxation": {"space_group": "P4/n", "origin_choice": 2, "cell": {"a": 6.608, "c": 4.265}, "sites": [["V", "2c", 0.25, 0.25, 0.3395], ["Mo", "2a", 0.25, 0.75, 0], ["O", "2c", 0.25, 0.25, 0.7327], ["O", "8g", 0.0377, 0.7034, 0.7597]]}}, "values": {"volume_Å3_per_atom": 12.73, "density_g_per_cm3": 4.23, "formation_energy_eV_per_atom": -2.342, "cohesive_energy_eV_per_atom": 5.94, "band_gap_eV": 1.23, "least_direct_gap_eV": 1.23, "magnetic_order": "antiferromagnetic", "net_spin_moment_μB_per_formula_unit": 0.0, "largest_atomic_spin_moment_μB": 0.62}, "measured": ["Measured at an unlisted temperature: a = 6.608 Å and c = 4.265 Å (Acta Chemica Scandinavica 20, 722, 1966; COD 1535988). The relaxed volume is 4.3% smaller. In the measured cell, the relaxed fractional coordinates put every atom within 0.05 Å of its measured place."], "notes_on_the_results": {"notes": ["Relaxed VMoO₅: space group P4/n, 14 atoms in the primitive cell, 12.73 Å³ per atom, 4.23 g/cm³", "Neighbours: V has 5 O (1 at 1.60 and 4 at 1.95 Å) [VO₅ square pyramid; 1 more O at 2.56 Å]. Mo has 4 O at 1.77 Å [MoO₄ tetrahedron]. O1 has 1 V at 1.60 Å. O2 has 1 Mo at 1.77 Å and 1 V at 1.95 Å (Mo–O–V 148°). The shortest V–Mo distance is 3.57 Å.", "The strongest bonds, judged by their lengths, form layers, but the longer bonds between those add up to enough for the network to count as three-dimensional. They wouldn't if all were about 0.1 Å longer, so calling it three-dimensional says little about how firmly the layers hold.", "DFT ends in this structure both from the starting structure and from a learned potential's guess.", "Formation energy: −2.342 eV per atom, from bcc V (space group Im-3m), bcc Mo (space group Im-3m) and O₂ molecules.", "Magnetism: antiferromagnetic, with no net moment. Spins are parallel out to 4.16 Å, and opposed in all of the V–V pairs at 4.81 Å and in all at 5.44 Å. The spins form alternating (100) layers, 3.3 Å apart. The moments within atomic spheres, whose radii are about 0.4 of each atom's shortest bond and so grow with it, are V ±0.62, O1 ±0.10 μB.", "This is the lowest state found from nine collinear starts. On the structure relaxed from parallel spins, rougher runs with fewer k-points give the states these energies in meV per V, by the share of V–V pairs that are opposed: all at 4.15 Å, none at 4.80 Å and none at 6.53 Å, −18.2; this order (none at 4.15 Å, all at 4.80 Å and none at 6.53 Å), −18.1; none at 4.15 Å, half at 4.80 Å and half at 6.53 Å, −9.0; all at 4.15 Å, half at 4.80 Å and half at 6.53 Å, −8.9; parallel, 0. With each relaxed and with the full k-points, this state lies 20 meV per V below parallel spins. The order that is lowest in the list has no final run to set against this one, so the pattern of the opposed spins is in doubt. The list leaves out further states, from −8.2 up.", "Band gap (r²SCAN+rVV10): 1.23 eV, direct, at M. The valence bands are as high at a point near k = (0.5, 0.5, 0.19), to within 0.01 eV. Here k is in the reciprocal axes of the conventional cell."], "on_the_method": {"caveats": ["The order that is lowest in the list has no final run to set against this one, so the pattern of the opposed spins is in doubt."]}}, "run_times": {"this_calculation": ["r²SCAN+rVV10 single point, 9 runs (14 atoms): from 5 s (48 k-points, spin-polarised) to 30 s (192 k-points, spin-polarised) on 4 vCPUs, summing to 1.8 min.", "r²SCAN+rVV10 single point, 6 runs (28 atoms, spin-polarised, light settings): from 6 s (36 k-points) to 14 s (32 k-points) on 16 vCPUs, summing to 60 s.", "r²SCAN+rVV10 relaxation, 5 runs (14 atoms): from 9 s (192 k-points, 3 steps) to 18 s (90 k-points, spin-polarised, 9 steps) on 4 vCPUs, summing to 67 s.", "r²SCAN+rVV10 relaxation (14 atoms, 128 k-points, spin-polarised, 2 steps): 5 s on 16 vCPUs (AMD EPYC).", "r²SCAN+rVV10 single point with band energies, 3 runs (14 atoms, 192 k-points, spin-polarised): from 19 s (bands at 11 k-points) to 52 s (bands at 16 k-points) on 4 vCPUs (Intel Xeon), summing to 1.8 min.", "Together these used 36 vCPU-minutes."]}}